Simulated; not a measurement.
{"formula": "MnFe3(PO4)4", "space_group": "Pm", "property": "magnetic ground state among collinear orders", "method": {"name": "r²SCAN+U (U = 1.7 eV on Mn and 2.5 eV on Fe)", "program": "dft", "known_error": "On oxides and halides with a U in our tests, it told rightly whether a magnet has a net moment or is an antiferromagnet in 158 of 184, missed measured ordered moments by 0.3 μB on average, and gave an order to 10 of 11 that really have none. Its competing phases and elements may have used any of our builds. Put on one zero, their energies agreed within 0.13 meV per atom in nine of ten, but about one magnetic run in fifty ended in another state."}, "notes": ["The moments are spins alone, and a site's is that within a sphere whose radius is about 0.4 of its atom's shortest bond.", "A label such as Fe1 counts that element's sites, in the structure's order.", "In our tests on oxides, the gap in r²SCAN with a U missed measured ones by 0.5 eV on average, and was about as often too wide as too narrow."], "caution": "Some of these results are doubtful; see the notes after them.", "structure": {"cell": {"a": 4.802, "b": 5.84, "c": 9.797, "beta": 90.54}, "sites": [["Mn", "1a", 0.0197, 0, 0.0001], ["Fe", "1a", 0.3985, 0, 0.5072], ["Fe", "1b", 0.5016, 0.5, 0.0589], ["Fe", "1b", 0.8994, 0.5, 0.556], ["P", "1a", 0.5484, 0, 0.1845], ["P", "1a", 0.8505, 0, 0.6887], ["P", "1b", 0.0483, 0.5, 0.8755], ["P", "1b", 0.3426, 0.5, 0.3757], ["O", "1a", 0.1609, 0, 0.6647], ["O", "1a", 0.232, 0, 0.1595], ["O", "1a", 0.5978, 0, 0.3378], ["O", "1a", 0.7916, 0, 0.8415], ["O", "1b", 0.1087, 0.5, 0.724], ["O", "1b", 0.2793, 0.5, 0.2243], ["O", "1b", 0.6541, 0.5, 0.4012], ["O", "1b", 0.7388, 0.5, 0.9005], ["O", "2c", 0.1999, 0.2968, 0.9492], ["O", "2c", 0.1974, 0.2956, 0.4509], ["O", "2c", 0.6911, 0.2066, 0.1139], ["O", "2c", 0.7007, 0.2039, 0.6148]], "relaxed_in": "r²SCAN+U (U = 1.7 eV on Mn and 2.5 eV on Fe)", "starting_structure": "a calculated one from the Materials Project"}, "values": {"magnetic_order": "antiferromagnetic", "kind_of_order_is_decided_in_this_method": true, "net_moment_μB_per_formula_unit": 0.0, "site_moments_μB": {"Mn": [3.29, -3.29], "Fe1": [3.97, -3.97], "Fe2": [3.99, -3.99], "Fe3": [3.96, -3.96], "O1": [0.09, -0.09], "O3": [0.07, -0.07], "O5": [0.07, -0.07], "O6": [0.08, -0.08], "O7": [0.1, -0.1], "O8": [0.09, -0.09], "O9": [0.04, -0.04], "O11": [0.06, -0.06]}, "list_of_orders": [{"order": "the ground state's order (spins opposed in all of the Fe2–Mn pairs at 3.77 Å, all of the Fe1–Fe3 pairs at 3.82 Å, all of the Fe1–Mn pairs at 5.17 Å and none of the Fe2–Fe3 pairs at 5.21 Å)", "energy_meV_per_magnetic_atom": -45}, {"order": "spins opposed in all of the Fe2–Mn pairs at 3.77 Å, all of the Fe1–Fe3 pairs at 3.82 Å, none of the Fe1–Mn pairs at 5.17 Å and none of the Fe2–Fe3 pairs at 5.21 Å", "energy_meV_per_magnetic_atom": -42}, {"order": "spins opposed in all of the Fe2–Mn pairs at 3.77 Å, all of the Fe1–Fe3 pairs at 3.82 Å, all of the Fe1–Mn pairs at 5.17 Å and all of the Fe2–Fe3 pairs at 5.21 Å", "energy_meV_per_magnetic_atom": -42}, {"order": "Fe opposed to Mn (spins opposed in all of the Fe2–Mn pairs at 3.77 Å, none of the Fe1–Fe3 pairs at 3.82 Å, all of the Fe1–Mn pairs at 5.17 Å and none of the Fe2–Fe3 pairs at 5.21 Å)", "energy_meV_per_magnetic_atom": -16.6}, {"order": "parallel spins", "energy_meV_per_magnetic_atom": 0}]}, "ground_state": {"method": "r²SCAN+U", "program": "dft", "energy_above_hull_meV_per_atom": 7}, "notes_on_the_results": {"notes": ["By their coarse meshes of k-points, the list's energies can be several meV off.", "Spins are opposed in all of the Fe2–Mn pairs at 3.77 Å and in all of the Fe1–Fe3 pairs at 3.81 Å.", "This is the lowest state found from 35 collinear starts. The list's distances and energies, per Mn or Fe atom, are from rougher runs with fewer k-points, on the structure relaxed from parallel spins. With the two compared states relaxed and with the full k-points, this state lies 46 meV per Mn or Fe atom below parallel spins. The list leaves out further states, from −39 up.", "The electrons with a U may settle in several states, and this is the lowest that a search found in this cell."]}}